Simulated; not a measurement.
{"formula": "Mg3Al2Si3O12", "space_group": "Ia-3d", "property": "the optical frequencies, with the atoms that move in each", "method": {"name": "lattice dynamics at Γ, starting from the crystal as relaxed in PBE", "program": "our DFT code", "run_in": "PBE", "as_run": ["Our DFT code calculated the vibrations at Γ by perturbation theory in PBE, for the relaxed crystal."], "in_general": "The harmonic frequencies at the zone centre of the primitive cell are calculated in the ground state's own method and magnetic order, for a metal or an insulator. They leave out the longitudinal shift, anharmonicity and the rest of the zone, so they can't show that a crystal is stable. Against 15 or more crystals' measurements, r²SCAN's and HSE06's highest frequency was typically 2 or 3% off, more if soft. Our DFT code gives the force constants, or VASP the forces on displaced atoms, from which our own scripts take them. The scripts impose the crystal's symmetry and the acoustic sum rule, and find the modes."}, "notes": ["Our DFT code calculated the vibrations at Γ by perturbation theory in PBE, for the relaxed crystal."], "structure": {"cell": {"a": 11.571}, "sites": [["Mg", "24c", 0.125, 0, 0.25], ["Al", "16a", 0, 0, 0], ["Si", "24d", 0.375, 0, 0.25], ["O", "96h", 0.0327, 0.5502, 0.3466]], "relaxed_in": "PBE", "starting_structure": "a measured one from the Crystallography Open Database"}, "values": {"lowest_optical_vibration_at_Γ_in_cm⁻¹": 101, "highest_vibration_at_Γ_without_the_longitudinal_shift_in_cm⁻¹": 1018}, "notes_on_the_results": {"notes": ["Optical vibrations at Γ in cm⁻¹, each with the element that has the largest share of its kinetic energy: 101 (×3, 81% Mg), 110 (×3, 92% Mg), 111 (×3, 77% Mg), 131 (×3, 58% O), 134 (73% O), 145 (×3, 89% Mg), 160 (×3, 62% Mg), 165 (×3, 77% O), 178 (×3, 79% Mg), 188 (×3, 54% O), 196 (×3, 65% O), 198 (×3, 52% Mg), 199 (×2, 43% Mg), 200 (×2, 58% O), 204 (×3, 61% O), 211 (×3, 50% O), 224 (60% Mg), 246 (×3, 45% O), 253 (×3, 80% O), 254 (×3, 81% Mg), 264 (×3, 84% O), 274 (×3, 44% O), 275 (×3, 65% O), 281 (×2, 73% Mg), 293 (70% O), 293 (83% Mg), 294 (×2, 97% O), 297 (55% O), 304 (×3, 64% O), 309 (×3, 84% Mg), 317 (×3, 43% Mg), 320 (×3, 63% O), 321 (×2, 62% O), 327 (×3, 56% O), 327 (×3, 75% O), 330 (×3, 82% O), 331 (×2, 69% O), 334 (×3, 76% O), 340 (100% O), 355 (×2, 76% O), 356 (56% O), 356 (×2, 83% O), 361 (×3, 59% O), 362 (×3, 86% O), 364 (×3, 74% O), 374 (86% O), 382 (×3, 64% O), 399 (×3, 45% Al), 407 (×2, 51% O), 421 (81% O), 429 (×3, 60% O), 431 (×3, 59% Al), 440 (64% O), 451 (×3, 86% O), 453 (×3, 92% O), 465 (×3, 90% O), 475 (×3, 73% O), 479 (×2, 54% O), 480 (×3, 74% O), 489 (×3, 73% O), 493 (70% Al), 494 (×2, 98% O), 504 (×3, 47% Al), 511 (×3, 45% O), 526 (×2, 77% O), 533 (100% O), 546 (×3, 86% O), 553 (×3, 48% O), 557 (62% O), 567 (×3, 91% O), 600 (×2, 74% O), 601 (×3, 69% O), 614 (×3, 64% O), 614 (×3, 80% O), 626 (×2, 61% O), 637 (×3, 61% O), 677 (68% O), 813 (×3, 62% O), 826 (×2, 100% O), 828 (×3, 58% O), 832 (×3, 60% O), 834 (×3, 77% O), 845 (×3, 94% O), 861 (×3, 62% O), 861 (×3, 58% O), 867 (98% O), 869 (×2, 91% O), 871 (×3, 66% O), 882 (100% O), 897 (×2, 56% O), 898 (×2, 53% O), 910 (×3, 70% O), 929 (×3, 68% O), 930 (×3, 59% O), 985 (64% O), 999 (58% O), 1018 (×3, 62% O). In a polar crystal these are the transverse frequencies.", "Each element's frequency in cm⁻¹, if one of its atoms moved in every primitive cell, all in step, with the other atoms held, as a root mean square over sites and directions: Mg 248, Al 439, Si 637 and O 552. The root mean square of all the frequencies at Γ, with the three acoustic ones as zero, is 522 cm⁻¹."]}, "run_times": {"this_calculation": ["Our DFT code, PBE DFPT Γ-point phonons with their ground state (80 atoms, 3×3×3 k-mesh): 12 min on 16 vCPUs (Intel Xeon)."]}}